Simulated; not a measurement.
{"formula": "Ca3UN4", "space_group": "P2/c", "property": "Bader charges", "method": {"name": "r²SCAN, with Bader's analysis of the density", "program": "our DFT code", "known_error": "In our tests on over 100 crystals, our DFT code's and VASP's mean charges of an element differed by 0.01 e in the median, and by about 0.3 e at most, in perchlorates, where our DFT code's match a calculation with all the electrons."}, "notes": ["Sites are numbered by element in the order of the structure's list, and are given only where an element's atoms differ by 0.05 e or more.", "A Bader charge is not an oxidation state: in a salt it's usually smaller, and in an alloy it also counts how the atoms share the space.", "Our own script averages the atoms' charges, and gives any maximum of the density on a bond between two like atoms of a non-metal or metalloid to those atoms.", "The values leave out spin–orbit coupling.", "The remaining notes are on the crystal's structure and ground state.", "In our tests against measurement, r²SCAN bound U₂N₃ too strongly, by 0.12 to 0.15 eV per atom, though it had UN's formation energy right.", "The gap in r²SCAN is typically 20 to 30% too narrow, by our tests.", "With spin–orbit coupling a gap in r²SCAN is usually too narrow, so it needn't be nearer the real one than the gap without."], "structure": {"cell": {"a": 6.047, "b": 6.913, "c": 6.064, "beta": 110.71}, "sites": [["Ca", "2e", 0, 0.118, 0.25], ["Ca", "2e", 0, 0.6257, 0.25], ["Ca", "2f", 0.5, 0.8762, 0.25], ["U", "2f", 0.5, 0.3702, 0.25], ["N", "4g", 0.2673, 0.1529, 0.034], ["N", "4g", 0.2939, 0.4007, 0.5027]], "relaxed_in": "r²SCAN", "starting_structure": "a guess, made by putting other elements into another crystal's structure, and relaxing or resizing it with learned potentials"}, "values": {"mean_charges_e": {"Ca": 1.46, "U": 2.45, "N": -1.7}, "charges_of_unlike_sites_e": {"N1": -1.76, "N2": -1.65}, "mean_basin_volumes_Å3": {"Ca": 12.4, "U": 15.4, "N": 16.5}}, "ground_state": {"method": "r²SCAN", "program": "our DFT code", "energy_above_hull_meV_per_atom": 0, "magnetic_order": "none"}, "run_times": {"this_property": ["Our DFT code, r²SCAN single point with Bader charges (16 atoms, 180 k-points): 25 s on 16 vCPUs (Intel Xeon)."]}}